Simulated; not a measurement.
{"formula": "NiPd2Zn3", "space_group": "P4/mmm", "property": "surface energy and work function", "of": {"face": "(0 0 1)", "terminations": ["Zn, with Ni at 1.46 Å beneath it as cut", "Pd, with Zn at 1.70 Å and Pd at 3.41 Å beneath it as cut"]}, "method": {"name": "r²SCAN on a slab", "program": "dft", "known_error": "In our r²SCAN tests, work functions were 0.2 eV too low on average and up to 0.7 (37 faces of 16 crystals), and five elements' mean surface energies within 21% of measurement; compounds' are untested."}, "notes": ["The surface stress is rough: in our test on one face of a metal, it went from 0.8 to 1.9 N/m with the mesh and the thickness.", "The cut breaks 49.4 Pd–Zn (2.63 Å) bonds per nm², for the two new faces together.", "The slab's two sides differ, so its energy and stress are their means, and any pair of numbers is in the order of the terminations.", "The slab is bare and stoichiometric. A learned potential (PET-OMat) chose its cut and starting positions, from which r²SCAN relaxed it, with its middle held. A reconstruction may have been missed, and no other thickness was tried."], "values": {"mean_surface_energy_J_per_m2": 1.72, "work_function_eV": [3.69, 4.84], "mean_tensile_surface_stress_averaged_over_directions_N_per_m": 1.2, "outer_atoms_move_out_from_slab_middle_A": [{"Zn": -0.07}, {"Pd": -0.11}]}, "structure": {"cell": {"a": 2.847, "c": 9.735}, "sites": [["Ni", "1a", 0, 0, 0], ["Pd", "2g", 0, 0, 0.325], ["Zn", "1d", 0.5, 0.5, 0.5], ["Zn", "2h", 0.5, 0.5, 0.1504]], "relaxed_in": "r²SCAN", "starting_structure": "a calculated one from the Alexandria database", "slab": {"atoms": 12, "thickness_A": 19.5, "surface_cell": {"a": 2.85, "b": 2.85, "gamma": 90.0}}}, "ground_state": {"method": "r²SCAN", "program": "dft", "energy_above_hull_meV_per_atom": 16, "magnetic_order": "none"}, "notes_on_the_results": {"notes": ["Another cut of this face gives 1.72 J/m²."]}, "run_times": {"this_property": ["The learned potential PET-OMat, first guess at the structure, which DFT may not use (6 atoms): 10 s on 4 vCPUs (Intel Xeon).", "The learned potential PET-OMat, screening and relaxations of candidate slabs, 3 runs (at most 96 atoms): from 33 s (1 face) to 3.6 min (14 faces) on 16 vCPUs (AMD EPYC), summing to 5.5 min.", "r²SCAN relaxation in a fixed cell, 5 runs (cell with vacuum): from 21 s (12 atoms, 169 k-points, 3 steps) to 65 s (48 atoms, 26 k-points, 3 steps) on 16 vCPUs (Intel Xeon), summing to 3.9 min.", "r²SCAN single point, 6 runs: from 24 s (12 atoms, 1,330 k-points) to 83 s (48 atoms, 57 k-points, cell with vacuum) on 16 vCPUs (Intel Xeon), summing to 5.4 min.", "r²SCAN single point, 4 runs: from 24 s (6 atoms, 2,527 k-points) to 74 s (6 atoms, 2,945 k-points) on 4 vCPUs (Intel Xeon), summing to 3.4 min.", "Together these used 4.2 vCPU-hours.", "These runs were for 5 cuts of its faces together."]}}